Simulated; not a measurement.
{"property": "binding of a point defect to a dislocation", "host": "GaP", "host_structure": "zinc-blende", "dislocation": "perfect 60° dislocation", "burgers_vector": "1/2⟨110⟩, 3.86 Å long", "line": "⟨110⟩", "glide_plane": "{111}", "core": "P core", "form": "glide set, with a 5/7 ring and a single period (rings as seen along the line)", "defect": "C in place of P", "series": ["Substitutes for P, and its vacancy, at the perfect 60° dislocation (P core) in GaP, by defect", "C in place of P at the dislocations of GaP, by dislocation"], "definition": "The defect's energy in the perfect crystal less that at its best place found at the core, each over the same cell without it, so that a positive value means attraction. The defect is defined by the atoms added and removed, and may take any shape. The main value has the Fermi level at the middle of each method's own gap, and on each side the charge that HSE06 makes stable there, among those found. The cores' own bands keep their filling.", "cell": "A periodic cell of 576 atoms, 15.4 Å long along the line, has two straight dislocations of opposite sign. Each lies 19 Å from the nearest other, and the cell was strained to cancel its mean stress, except along the line. They were begun undissociated, and the cell is too small for widely split partials. The two cores are chemically unlike, and can carry opposite charges, which shifts each one's electrostatic potential. One dislocation takes the defect.", "method": "Plane-wave PAW DFT in our DFT code, at 0 K, with no vibrations or spin–orbit coupling. Every run has a cutoff of 330 eV (the middle of its fade, and below the program's default for many elements) and Gaussian smearing of 0.01 eV. r²SCAN relaxed the structures, at its own lattice. The values in HSE06 and a dielectric-dependent r²SCAN hybrid (10.7% exact exchange, which is 1/ε∞ in r²SCAN) are single points on those. Each supercell's energy follows our DFT code's search for lower electronic states, magnetic ones included. The reference is a perfect supercell of 576 atoms with the same length along the line. Forces are under 0.02 eV/Å, at the k-point (¼, ¼, ¼). Charged cells have Kumagai and Oba's correction, with r²SCAN's static permittivity (a mean of 11.4), and the two cells are aligned by the potential at the atoms farthest from the cores. A charge counts only where our own test finds its carriers bound to the defect, and not spread through the cell or along a core. A carrier that only a hybrid's own relaxation would trap is missed.", "search": "At the core the learned potential PET-MAD made 57 relaxations, from unlike sites and from random leaps. At each charge of the main search another learned potential relaxed 37 starts. DFT relaxed 26 structures: the lowest of those and some sites picked for their strain or bonding, and at other charges its own lowest and some with a bond opened. The perfect crystal was searched likewise, with 3 in DFT.", "known_errors": "This kind of calculation missed its small check against measurements. In Si, r²SCAN binds neutral O 44% and neutral B 90% more strongly than measured, and neutral Au 53% more weakly, though measurements average over sites. A weaker check of sites, mostly against images of nitride alloys, passed with 9 of 10: in eight cases in GaN, AlN and diamond (four from one experiment) r²SCAN puts the solute on the observed side of the core, as its size alone would, and in GaN it picks the dislocation that gathers more Al, but not the one that gathers more Mg. Binding energies in other hosts, and the charge levels, are unchecked. In 15 repeats, a cell with 1.8 times the atoms changed r²SCAN's binding by 0.025 eV (3%) on average, and by up to 0.08 eV (20%) for a charged dopant in GaAs. In 5, a longer line changed it by 0.016 eV (1%) on average. In 29 random cases, two searches from different seeds, one twice as wide and neither with exchanges of atoms, gave main values within 0.05 eV in 25. For a vacancy and an interstitial in SiC they differed by 0.6 and 0.7 eV (19 and 66%). In 6 cases the energy at some charge differed by over 0.1 eV, so the other charges and the levels are less sure. On 67 bindings in 14 semiconductors, r²SCAN in VASP differed by 0.024 eV (2%) on average, and at most by 0.18 eV (43%), for Cu in InP. That leaves out five in which VASP ended in another spin state, and those in which it gave no value. In 58 tests of r²SCAN, PBEsol and RPBE on small cells, these settings gave forces within 0.5% of those at 600 eV with the default cores.", "doubts": ["A charged defect's binding here includes the electrostatic potential of a charged line, which depends on the distance to the other core, and in a real crystal on its screening."], "charge": {"at_the_core": 1, "in_the_perfect_crystal": -1}, "binding_energy_eV": {"r²SCAN": 0.33, "HSE06": 0.56, "dielectric-dependent r²SCAN hybrid": 0.43}, "agreement": "All find attraction. They span 0.23 eV, or 52% of their mean size.", "by_charge": {"+3": {"r²SCAN at the core": "4 Ga at 1.97–1.99 Å, 0.0 μB, but not stable while the clean core is neutral, so the core itself may hold these carriers", "r²SCAN in the perfect crystal": "not calculated"}, "+2": {"r²SCAN at the core": "4 Ga at 1.97–1.99 Å, 1.0 μB, but not stable while the clean core is neutral, so the core itself may hold these carriers", "r²SCAN in the perfect crystal": "not calculated"}, "+1": {"r²SCAN at the core": "1 P + 3 Ga at 1.81–2.08 Å, 0.0 μB", "r²SCAN in the perfect crystal": "leaves holes in a band"}, "0": {"r²SCAN at the core": "4 Ga at 1.97–2.01 Å, 1.0 μB", "r²SCAN in the perfect crystal": "leaves holes in a band"}, "−1": {"r²SCAN at the core": "4 Ga at 1.96–2.01 Å, 0.0 μB", "r²SCAN in the perfect crystal": "4 Ga at 2.03 Å, 0.0 μB", "binding_eV": {"r²SCAN": 0.45, "HSE06": 0.43}}}, "charge_levels": {"about": "Transitions between the charges that count, in eV above the perfect crystal's valence edge, so with no shallow, hydrogen-like ones. HSE06 has only the charges that r²SCAN makes stable, or nearly so, in or near its gap, at the core or in the crystal. The core's are given only within the window in which the clean core stays neutral, as judged by the clean array's bands and by opening or forming a bond to trap two carriers, with like trials of one. Here it's narrowed by a deeper trap, which separate runs found by relaxing a guest's charged form without the guest.", "r²SCAN": {"crystal's_gap": 1.85, "in_the_perfect_crystal": "none found", "window": [0.46, 1.11], "at_the_core": {"+1/−1": 0.86}, "binding_eV_with_the_Fermi_level_at_the_window's_ends": [1.25, 0.45]}, "HSE06": {"crystal's_gap": 2.23, "in_the_perfect_crystal": "none found", "window": [0.76, 1.51], "at_the_core": {"+1/−1": 1.18}, "binding_eV_with_the_Fermi_level_at_the_window's_ends": [1.27, 0.43]}}, "by_place": {"about": "r²SCAN's binding at each unlike place that it relaxed, with the charge −1 there and in the perfect crystal. It leaves out 2 where the defect didn't hold that charge or the other dislocation changed, which may be lower.", "columns": ["x from the core's middle (Å)", "y", "the clean site's volume (% over the crystal's)", "nearest atoms", "binding (eV)"], "rows": [[-0.7, -3.4, -7.8, "4 Ga at 1.96–2.01 Å", 0.45], [-3.9, -3.2, -5.5, "4 Ga at 1.98–2.01 Å", 0.38], [-1.1, -0.4, -6.0, "1 P + 3 Ga at 1.88–2.04 Å", 0.08], [10.0, 9.5, 0.2, "4 Ga at 2.03 Å", 0.04, "between the dislocations"], [0.8, -0.5, 6.5, "1 P + 2 Ga at 1.75–1.96 Å", -0.29], [-1.4, 3.1, 9.1, "4 Ga at 2.05–2.13 Å", -0.56]]}, "structures_in_r²SCAN": {"about": "Of the main states. Atoms are given in Å from the guest, with z along the line, and at the core y normal to {111}. The crystal's nearest neighbours are 2.36 Å apart. A Löwdin charge depends on its basis, and suits only a comparison of the two places.", "clean_core": {"period_ang": 3.86, "in_7.71_ang_of_line": {"rings_of_3_4_5_or_7_atoms": {"5": 2, "7": 6}, "atoms_without_their_four_usual_neighbours": {"P bonded to 2 Ga and 1 P": 2, "P bonded to 3 Ga and 1 P": 2}}, "shortest_and_longest_bonds_ang": {"Ga–P": [2.29, 2.52], "P–P": [2.21, 2.21]}, "least_and_greatest_bond_angle_deg": [85, 137]}, "at_the_core": {"ang_from_the_core's_middle": 1.2, "side": "level with its middle", "clean_site's_Voronoi_volume_percent_over_the_crystal's": -6.0, "clean_site's_neighbours": {"Ga": 3, "P": 1}, "electron's_potential_energy_at_the_clean_site_over_the_far_atoms'_eV": -0.17, "nearest_atoms": "1 P + 3 Ga at 1.81–2.08 Å", "ang_off_its_site": 0.16, "host_atoms_that_moved_over_0.3_bonds": 1, "Lowdin_charge_e": -0.75, "moment_added_to_the_cell_muB": 0.0, "charge_correction_eV": 0.07, "atoms": ["C 0.00 0.00 0.00", "P 1.80 -0.12 -0.19", "Ga -0.86 0.93 -1.58", "Ga -0.60 0.88 1.73", "Ga -0.56 -1.99 -0.20", "P 2.09 -0.18 -2.53", "P 0.39 -3.04 1.62", "Ga 2.47 -2.26 1.07", "P 0.09 -0.02 -3.53", "P -3.01 0.26 1.94", "P -3.17 0.29 -1.86", "P -0.18 3.29 -1.73", "P 0.42 -3.13 -2.11", "P -0.13 3.29 2.05", "P 0.15 0.04 3.87", "P -2.71 -2.89 -0.17", "Ga 3.87 1.05 0.50"]}, "in_the_perfect_crystal": {"nearest_atoms": "4 Ga at 2.03 Å", "ang_off_its_site": 0.0, "host_atoms_that_moved_over_0.3_bonds": 0, "Lowdin_charge_e": -0.76, "moment_added_to_the_cell_muB": 0.0, "charge_correction_eV": 0.06, "atoms": ["C 0.00 0.00 0.00", "Ga 0.00 -2.03 0.00", "Ga 1.91 0.68 0.00", "Ga -0.95 0.68 1.66", "Ga -0.95 0.67 -1.66", "P 1.09 -3.09 1.88", "P 1.09 -3.09 -1.88", "P 3.27 0.01 1.88", "P 3.27 0.01 -1.88", "P -2.17 -3.09 0.00", "P -3.26 0.01 1.90", "P -1.09 3.08 -1.90", "P 2.19 3.08 0.00", "P -1.09 3.08 1.90", "P -3.27 0.01 -1.90", "P -0.01 0.01 3.79", "P -0.01 0.01 -3.79"]}}, "run_times": ["r²SCAN relaxation of the host alone in the dipole's cell, with a search for lower electronic states, in our DFT code (576 atoms): 45 s on one H100.", "a search of a defect's sites and shapes, with the learned potential PET-MAD, 2 runs (576 atoms): 121 to 245 s each on 16 vCPUs (AMD EPYC, Intel Xeon).", "r²SCAN relaxation of the defect in the dipole's cell, with a search for lower electronic states, in our DFT code, 26 runs (576 atoms): 42 to 229 s each on one H100.", "relaxations with a learned potential, and not DFT, 8 runs (576 atoms): 2 to 13 s each on one shared H100.", "r²SCAN relaxation of the host after the guest has left, in the dipole's cell, with a search for lower electronic states, in our DFT code, 8 runs (576 atoms): 45 to 69 s each on one H100.", "HSE06 single point of the defect in the dipole's cell, with a search for lower electronic states, in our DFT code, 3 runs (576 atoms): 88 to 90 s each on one H100.", "HSE06 single point of the host alone in the dipole's cell, with a search for lower electronic states, in our DFT code (576 atoms): 85 s on one H100.", "r²SCAN relaxation of carriers that the clean core traps, in the dipole's cell, with a search for lower electronic states, in our DFT code, 8 runs (576 atoms): 46 to 149 s each on one H100.", "HSE06 single point of carriers that the clean core traps, in the dipole's cell, with a search for lower electronic states, in our DFT code, 2 runs (576 atoms): 87 to 97 s each on one H100.", "dielectric-dependent r²SCAN hybrid single point of the defect in the dipole's cell, with a search for lower electronic states, in our DFT code (576 atoms): 115 s on one H100.", "dielectric-dependent r²SCAN hybrid single point of the host alone in the dipole's cell, with a search for lower electronic states, in our DFT code (576 atoms): 116 s on one H100.", "r²SCAN relaxation of the host alone in the perfect supercell, with a search for lower electronic states, in our DFT code (576 atoms): 35 s on one H200.", "r²SCAN relaxation of the defect in the perfect supercell, with a search for lower electronic states, in our DFT code, 3 runs (576 atoms): 42 to 85 s each on one H100.", "HSE06 single point of the defect in the perfect supercell, with a search for lower electronic states, in our DFT code (576 atoms): 93 s on one H100.", "HSE06 single point of the host alone in the perfect supercell, with a search for lower electronic states, in our DFT code (576 atoms): 79 s on one H200.", "dielectric-dependent r²SCAN hybrid single point of the defect in the perfect supercell, with a search for lower electronic states, in our DFT code (576 atoms): 122 s on one H100.", "dielectric-dependent r²SCAN hybrid single point of the host alone in the perfect supercell, with a search for lower electronic states, in our DFT code (576 atoms): 112 s on one H200."]}